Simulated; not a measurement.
{"property": "formation energy and charge levels of a defect in a 2D semiconductor or insulator", "host": "monolayer SnS₂ (1T)", "formula": "SnS2", "defect": "N on a site of S beside N on a site of S across the layer", "symbol": "N_S–N_S(across)", "series": ["Atoms on a site of S, beside another of the same across the layer, in monolayer SnS₂, with what is put in changing", "Monolayers with N on the site of an anion beside N on the site of an anion across the layer, with the host changing"], "method": "Plane-wave PAW DFT in our DFT code, on a free-standing monolayer that repeats only in its plane, with no symmetry and no vibrations. r²SCAN+rVV10 made 86 rough relaxations in a cell of 36 sites at one k-point, from different sites, remade bonds, random moves and net spins, and from the lowest neutral shapes among 120 relaxations in a learned potential. The search had no starts from the learned potential PET-MAD. In 3,051 other cases its starts gave a neutral form over 0.1 eV (4% of a typical gap) below the other first starts' in 1.0%, and such a form of another defect in 2.4%. That test covered only neutral states. r²SCAN+rVV10 relaxed the lowest few at each charge in the main cell of 108 sites at Γ, and HSE06, which has no dispersion here, relaxed the lowest few of those, and each charge's shape at the next. r²SCAN+rVV10 also tried HSE06's lowest. rev-vdW-DF2 relaxed only r²SCAN+rVV10's lowest, or failing that HSE06's. Each of these three functionals has its own lattice, which is held. Forces were brought under 0.025 eV/Å. The charges from −2 to +2 were tried. The screened hybrid is a single point on HSE06's structure. It is r²SCAN with a share of exact exchange that follows the sheet's calculated screening, from 13% at short range to 100% at long range. Spin–orbit coupling is only in the values that name it, which are single points with any moment along the normal. Each listed charge's lowest state in the main cell was tested by our DFT code's search for lower electronic states. A charged cell is corrected to a lone defect by our own form of the dielectric-slab correction (after Komsa and others, Phys. Rev. X 4, 031044), with r²SCAN+rVV10's static polarisabilities and the far atoms' potentials. The large cell has 192 sites.", "lab_check_and_known_error": "This kind missed its lab check for levels, sites and ionisation energies, and passed it for the type of doping. The levels were measured by tunnelling in Mo and W dichalcogenides on substrates, while these sheets are free, and are themselves uncertain by 0.1 to 0.35 eV. With spin–orbit shifts added, HSE06's one-electron levels missed 21 measured depths by 0.30 eV on average (14% of the gap, against a mark of 10%), mostly by being shallower, and ordered 87% of clearly different pairs rightly. Its charge transition levels missed 12 by 0.29 eV (15%), the screened hybrid's by 0.27 (14%), and both ordered only 55% rightly. HSE06 had the measured type of doping in 24 of 26 cases, and the site, shape or spin in 10 of 14, some of them measured on thicker crystals, and two hosts' ionisation energies missed by 3% on average. Before doubtful measurements were set aside those were 25 of 29, 10 of 15 and, for three hosts, 6%. No formation energy was checked against a measurement. In r²SCAN+rVV10, and mostly in Mo and W dichalcogenides, a cell about twice as large moved formation energies and levels by 0.02 eV on average (under 1% of the mean energy or gap), though a shallow carrier's can move by 0.2. In that functional VASP repeated 49 formation energies to 0.02 eV on average (0.7% of their mean size), and 99 levels to under 0.01 eV (0.3% of the gap). In 59 cases from across this kind, a search with three times the starts found an HSE06 state that was over 0.1 eV lower (4% of a typical gap) at 10 of 195 charges, by up to 0.85 eV, though at none in a Mo or W dichalcogenide.", "definitions": "A defect counts as named while its guests stay near their sites and no other atom leaves its own by most of a bond. Other defects of the same atoms, such as swaps, weren't searched in full. Charge transition levels are thermodynamic, between the lowest shapes and spins found at each charge, and include the weakly screened energy of charging a sheet in vacuum. Of the band gaps, only the screened hybrid's and G₀W₀'s have that energy too, so a level just beyond another method's edge (a negative depth) can be inside a free sheet's gap. The screened hybrid's depths can be a few tenths of an eV too large, as its gap is mostly wider than G₀W₀'s and lacks spin–orbit coupling. A substrate or a dielectric would narrow the gap, and make donors and acceptors shallower. A carrier spreads over the cell if its mean weight on the outer half of the atoms is over 60% of that on all. A charge that is only such a carrier isn't counted, and a method that doesn't hold a charge has no value for its levels. A defect that is positive at mid-gap acts as a donor, and one that is negative as an acceptor, while a neutral one may still be a deep trap. There two charges are given where a level lies within 0.1 eV, and a neutral defect's spread carrier counts as given up. The screening length is 2π times the in-plane polarisability. One-electron levels are Kohn–Sham eigenvalues above that method's valence band, aligned by the far atoms with no charge correction. They're among the ten bands on either side of the last filled one, less those that spread over the cell. Without spin or spin–orbit coupling each holds two electrons. HSE06's solid reservoirs have r²SCAN+rVV10's cells, which are scaled to its own minimum unless they hold layers, chains or molecules. In a limit that is rich in one of the host's elements, the monolayer sets the other's, and no further compound is considered. A method in which the monolayer is unstable against its elements has no such limits. Heights count from the bent sheet, and nearest atoms are in Å from the defect's middle, with z along the normal. Moments are Hirshfeld's. A small v is a vacancy.", "notes": ["In HSE06 and r²SCAN+rVV10 neutral N_S–N_S(across) is metastable, since the same atoms are lower as another defect, which is described at the end. No barrier between them was calculated, and no other neutral value is of that form.", "N_S–N_S(across)(+1) ended with another shape in rev-vdW-DF2 than it started with.", "The charge +3 wasn't tried, and may be stable too.", "In HSE06 the charge -2 is stable over less than 0.15 eV, which is within the method's error."], "host_values": {"lattice_constants_Å": {"HSE06": [3.66], "r²SCAN+rVV10": [3.655], "rev-vdW-DF2": [3.683]}, "bonds_in_HSE06_Å": {"Sn–S": [2.56]}, "band_gap_eV": {"HSE06": 2.52, "screened hybrid": 3.58, "r²SCAN+rVV10": 1.95, "rev-vdW-DF2": 1.48, "r²SCAN+rVV10 with spin–orbit coupling": 1.96, "G₀W₀ from r²SCAN, on HSE06's structure": 3.38}, "valence_band_from_the_vacuum_eV": {"HSE06": -7.44, "screened hybrid": -8.03, "r²SCAN+rVV10": -7.11, "rev-vdW-DF2": -6.95, "r²SCAN+rVV10 with spin–orbit coupling": -7.11}, "static_screening_length_in_r²SCAN+rVV10_Å": 46.2, "carriers_trapped_by_the_perfect_sheet": {"about": "In the same cells and methods, the sheet with no defect was searched for a pair of holes or of electrons that traps itself, from joined atoms and broken bonds, and in HSE06 for a single carrier, from a few distortions. A positive depth means that they are lower trapped than in the band, and a negative one that the state is metastable. No barrier to trapping was calculated, and none of this was checked against a measurement.", "states": [{"carriers": "two holes", "structure_in_HSE06": "Of the host's atoms, these have drawn together: S–S from 3.66 to 2.11 Å. Of the host's atoms, these have drawn apart: S–Sn from 2.56 to 3.73 Å and S–Sn from 2.56 to 3.74 Å. The sheet bends by 0.2 Å across the cell.", "transition": "(+2/0)", "above_the_valence_band_eV": {"HSE06": 0.08, "screened hybrid": 0.51, "r²SCAN+rVV10": -0.37}}]}, "formation_energy_eV_per_formula_unit": {"HSE06": -1.36, "r²SCAN+rVV10": -1.38, "rev-vdW-DF2": -1.11}}, "formation_energy_when_neutral_eV": {"caution": "Some of these results are doubtful; see the notes after them.", "from N₂ gas and α-S": {"HSE06": 5.95, "r²SCAN+rVV10": 5.63, "rev-vdW-DF2": 5.11, "r²SCAN+rVV10 in the large cell": 5.65}, "on the two limits": "They are lower bounds, since a guest's own compounds with the host's elements may form first, which can raise them by several eV.", "Sn-rich, with N from N₂ gas": {"HSE06": 4.59, "r²SCAN+rVV10": 4.25, "rev-vdW-DF2": 4.0}, "S-rich, with N from N₂ gas": {"HSE06": 5.95, "r²SCAN+rVV10": 5.63, "rev-vdW-DF2": 5.11}, "notes_on_the_results": {"caution": ["At the charge 0 the same atoms were 3.6 eV lower as another defect, in HSE06, which isn't counted."]}}, "energy_to_part_it_into_its_two_neutral_defects_eV": {"HSE06": 0.05, "r²SCAN+rVV10": -0.2, "rev-vdW-DF2": 0.43}, "agreement_of_the_methods": "HSE06, r²SCAN+rVV10 and rev-vdW-DF2 agree on the sign of the formation energy from the elements, and span 0.84 eV, or 14% of the largest. HSE06, screened hybrid, r²SCAN+rVV10 and rev-vdW-DF2 agree on its charge at mid-gap. From the vacuum, the 4 functionals' (+2/+1) levels span 0.28 eV, or 11% of HSE06's gap. From the vacuum, the 4 functionals' (+1/0) levels span 0.09 eV, or 4% of HSE06's gap. From the vacuum, the 4 functionals' (0/-1) levels span 0.39 eV, or 15% of HSE06's gap. From the vacuum, the 4 functionals' (-1/-2) levels span 0.11 eV, or 4% of HSE06's gap. From the vacuum, the 4 functionals' (+2/-1) levels span 0.20 eV, or 8% of HSE06's gap.", "states": [{"charge": 2, "method": "HSE06", "net_spin_μB": 0, "structure": "One N lies 1.20 Å inwards and 0.66 Å sideways from a site of S, with 1 N at 1.19 Å and 1 Sn at 2.12 Å. From it, that site's other neighbours are 2 Sn at 2.76 and 2.81 Å. One N lies 1.20 Å inwards and 0.67 Å sideways from a site of S, with 1 N at 1.19 Å and 1 Sn at 2.12 Å. From it, that site's other neighbours are 2 Sn at 2.76 and 2.83 Å. The two sites are 3.59 Å apart. The sheet bends by 0.2 Å across the cell. The N and the other N are 1.19 Å apart.", "Bader_charges_e": ["N -0.46", "N -0.46"], "charge_correction_eV": 2.42, "nearest_atoms": ["N -0.25 0.49 0.24", "N 0.25 -0.48 -0.24", "Sn -1.16 -2.06 -0.33", "Sn 1.16 2.06 0.31", "Sn -2.75 1.63 -0.36", "Sn 2.76 -1.64 0.36", "S -0.77 2.75 -1.44", "S 0.77 -2.75 1.43", "S 2.74 0.59 1.63", "S -2.74 -0.60 -1.64", "S -4.41 0.52 1.24", "S 4.41 -0.53 -1.24", "S -2.71 3.60 1.33", "S 2.71 -3.60 -1.33", "S -2.79 -2.71 1.34", "S 2.80 2.71 -1.34", "S 0.92 3.99 1.68", "S -0.92 -3.99 -1.68"]}, {"charge": 1, "method": "HSE06", "net_spin_μB": 1, "structure": "One S lies 0.32 Å outwards and 1.01 Å sideways from a site of S, with 1 N at 1.63 Å and 2 Sn at 2.64 and 2.92 Å. From it, that site's other neighbours are 1 Sn at 3.84 Å. One N lies 0.28 Å inwards and 1.25 Å sideways from a site of S, with 1 S at 1.63 Å and 2 Sn at 2.18 and 2.33 Å. From it, that site's other neighbours are 1 Sn at 3.79 Å. One N lies 0.62 Å inwards and 0.19 Å sideways from a site of S, with 3 Sn at 2.02, 2.06 and 2.15 Å. The N and the other N are 3.47 Å apart.", "largest_moments_μB": ["N 0.45", "S 0.31", "S 0.10"], "Bader_charges_e": ["S +0.31", "N -1.28", "N -1.48"], "charge_correction_eV": 0.59, "nearest_atoms": ["S -1.55 -1.17 1.75", "N -0.71 0.09 1.16", "N 2.11 0.08 -0.87", "Sn 0.44 -0.94 -0.37", "Sn 2.25 2.02 -0.21", "Sn 3.74 -1.00 0.01", "Sn -1.79 1.89 0.15", "Sn -3.61 -1.00 0.11", "Sn -1.67 -4.46 -0.23", "S -1.74 -0.09 -1.51", "S 3.92 1.10 1.49", "S -3.76 1.11 1.55", "S 1.87 -2.16 1.39", "S 0.12 2.87 -1.24", "S -3.47 -3.14 -1.32", "S -1.67 4.04 1.56", "S 2.04 4.01 1.43", "S 5.62 -0.03 -1.46", "S 0.08 -5.27 1.35", "S 3.78 -3.14 -1.46", "S -3.43 -5.31 1.42", "S 0.13 -3.16 -1.51", "S 3.94 3.16 -1.56", "S -5.35 -2.16 1.52"]}, {"charge": 0, "method": "HSE06", "net_spin_μB": 0, "structure": "One S lies 0.38 Å outwards and 1.10 Å sideways from a site of S, with 1 N at 1.68 Å and 1 Sn at 2.55 Å. From it, that site's other neighbours are 2 Sn at 2.93 and 3.91 Å. One N lies 0.26 Å inwards and 1.16 Å sideways from a site of S, with 1 S at 1.68 Å and 2 Sn at 2.09 and 2.23 Å. From it, that site's other neighbours are 1 Sn at 3.70 Å. One N lies 0.60 Å inwards and 0.18 Å sideways from a site of S, with 3 Sn at 2.04 (×2) and 2.14 Å. The N and the other N are 3.42 Å apart.", "Bader_charges_e": ["S +0.10", "N -1.36", "N -1.48"], "nearest_atoms": ["S -1.26 -0.67 1.79", "N -0.31 0.55 1.16", "N 2.42 0.49 -0.90", "Sn 0.68 -0.45 -0.40", "Sn 2.57 2.43 -0.23", "Sn 4.02 -0.60 -0.01", "Sn -1.41 2.23 0.20", "Sn -3.15 -0.66 0.08", "Sn -1.35 -4.01 -0.24", "S -1.44 0.35 -1.63", "S -3.43 1.50 1.56", "S 4.25 1.50 1.48", "S 2.21 -1.73 1.38", "S 0.46 3.30 -1.25", "S -3.17 -2.81 -1.41", "S 0.40 -4.86 1.35", "S -1.32 4.46 1.56", "S 2.38 4.42 1.43", "S 0.44 -2.72 -1.48", "S 4.10 -2.74 -1.48", "S 5.95 0.38 -1.47", "S -3.10 -4.90 1.41", "S 4.28 3.57 -1.56", "S -5.01 -1.79 1.50"], "next_states_found": [{"higher_by_eV": {"HSE06": 0.1}, "net_spin_μB": 2, "structure": "One N lies 0.66 Å inwards and 0.05 Å sideways from a site of S, with 3 Sn at 2.18 and 2.20 (×2) Å. One N lies 0.66 Å inwards and 0.05 Å sideways from a site of S, with 3 Sn at 2.18 and 2.20 (×2) Å. The two sites are 3.58 Å apart. The N and the other N are 2.72 Å apart."}]}, {"charge": -1, "method": "HSE06", "net_spin_μB": 1, "structure": "One N lies 0.59 Å inwards and 0.09 Å sideways from a site of S, with 3 Sn at 2.14 and 2.21 (×2) Å. One N lies 0.60 Å inwards from a site of S, with 3 Sn at 2.10 Å. The two sites are 3.59 Å apart. The N and the other N are 2.77 Å apart.", "largest_moments_μB": ["N 0.76", "N 0.09"], "Bader_charges_e": ["N -1.11", "N -1.44"], "charge_correction_eV": 0.6, "nearest_atoms": ["N -0.96 0.55 0.84", "N 0.96 -0.55 -0.83", "Sn -0.75 -1.47 -0.01", "Sn 0.90 1.38 -0.01", "Sn 2.61 -1.51 0.05", "Sn -2.64 1.52 -0.07", "S -0.84 2.61 -1.54", "S -2.68 -0.58 -1.54", "S 0.92 -2.71 1.58", "S 2.80 0.56 1.58", "S -2.66 -2.59 1.42", "S 0.91 3.60 1.42", "S -2.69 3.64 1.40", "S -4.49 0.51 1.40", "S 4.54 -0.53 -1.39", "S 2.73 -3.67 -1.39", "S 2.77 2.56 -1.42", "S -0.83 -3.68 -1.42"], "next_states_found": [{"higher_by_eV": {"HSE06": 0.84}, "net_spin_μB": 1, "structure": "One S lies 0.28 Å outwards and 1.05 Å sideways from a site of S, with 1 N at 1.67 Å and 1 Sn at 2.57 Å. From it, that site's other neighbours are 2 Sn at 2.96 and 3.45 Å. One N lies 0.31 Å inwards and 1.22 Å sideways from a site of S, with 1 S at 1.67 Å and 2 Sn at 2.10 and 2.24 Å. From it, that site's other neighbours are 1 Sn at 3.72 Å. One N lies 0.59 Å inwards and 0.19 Å sideways from a site of S, with 3 Sn at 2.04 (×2) and 2.14 Å. The N and the other N are 3.42 Å apart."}]}, {"charge": -2, "method": "HSE06", "net_spin_μB": 0, "structure": "One N lies 0.57 Å inwards and 0.08 Å sideways from a site of S, with 3 Sn at 2.06 and 2.11 (×2) Å. One N lies 0.57 Å inwards and 0.08 Å sideways from a site of S, with 3 Sn at 2.06 and 2.11 (×2) Å. The two sites are 3.59 Å apart. Of the host's atoms, these have drawn together: Sn–Sn from 3.66 to 3.11 Å. The N and the other N are 2.85 Å apart.", "Bader_charges_e": ["N -1.48", "N -1.48"], "charge_correction_eV": 2.44, "nearest_atoms": ["N -0.98 0.57 0.86", "N 0.98 -0.57 -0.86", "Sn -2.59 1.49 -0.04", "Sn 2.59 -1.49 0.04", "Sn -0.78 -1.35 0.00", "Sn 0.78 1.35 0.00", "S -0.89 2.69 -1.58", "S -2.77 -0.57 -1.58", "S 0.89 -2.69 1.58", "S 2.78 0.57 1.58", "S 2.71 2.57 -1.41", "S 0.87 3.64 1.41", "S -2.71 -2.57 1.41", "S -0.87 -3.64 -1.41", "S -2.72 3.67 1.40", "S 4.54 -0.52 -1.40", "S -4.54 0.52 1.40", "S 2.72 -3.67 -1.40"]}], "lowest_neutral_shapes_of_the_search": [{"method": "r²SCAN+rVV10, roughly, in the small cell", "above_the_lowest_eV": 0.0, "net_spin_μB": 0, "structure": "One S lies 0.38 Å outwards and 1.15 Å sideways from a site of S, with 1 N at 1.69 Å and 1 Sn at 2.57 Å. From it, that site's other neighbours are 2 Sn at 2.93 and 3.97 Å. One N lies 0.28 Å inwards and 1.10 Å sideways from a site of S, with 1 S at 1.69 Å and 2 Sn at 2.11 and 2.24 Å. From it, that site's other neighbours are 1 Sn at 3.63 Å. One N lies 0.57 Å inwards and 0.19 Å sideways from a site of S, with 3 Sn at 2.06 (×2) and 2.14 Å. The N and the other N are 3.42 Å apart."}, {"method": "r²SCAN+rVV10, roughly, in the small cell", "above_the_lowest_eV": 0.39, "net_spin_μB": 0, "structure": "One N lies 0.61 Å inwards and 1.12 Å sideways from a site of S, with 2 Sn at 2.05 Å. From it, that site's other neighbours are 1 Sn at 3.60 Å. One N lies 0.88 Å inwards and 0.05 Å sideways from a site of S, with 3 Sn at 2.15, 2.18 and 2.20 Å. The two sites are 3.62 Å apart. The N and the other N are 1.72 Å apart."}, {"method": "r²SCAN+rVV10, roughly, in the small cell", "above_the_lowest_eV": 0.43, "net_spin_μB": 0, "structure": "One N lies 0.78 Å inwards and 0.39 Å sideways from a site of S, with 3 Sn at 2.13 (×2) and 2.40 Å. One N lies 0.77 Å inwards and 0.39 Å sideways from a site of S, with 3 Sn at 2.13 (×2) and 2.40 Å. The two sites are 3.62 Å apart. The N and the other N are 1.91 Å apart."}], "the_same_neutral_atoms_as_another_defect": {"lower_by_eV": {"HSE06": 3.56, "r²SCAN+rVV10": 2.93}, "method": "HSE06", "net_spin_μB": 0, "structure": "One N lies 2.49 Å outwards and 0.27 Å sideways from a site of S, with 1 N at 1.09 Å. From it, that site's other neighbours are 3 Sn at 3.94, 4.82 and 5.02 Å. One N lies 3.52 Å beyond the sheet's outer plane of atoms, leaning from its nearest atom, with 1 N at 1.09 Å. A site of S is empty, and around it Sn–Sn is 3.59, 3.93 and 3.97 Å, against 3.66 Å in the perfect sheet. The two sites are 3.59 Å apart. No covalent bond's length joins the N₂ to the sheet. The sheet bends by 0.5 Å across the cell. The N and the other N are 1.09 Å apart."}, "run_times": ["r²SCAN+rVV10 single point in our DFT code (36 atoms): 12 s on 4 vCPUs (AMD EPYC).", "r²SCAN+rVV10 rough relaxations of the search, up to eight in turn, in our DFT code, 16 runs (36 atoms): 56 to 1,018 s each on 4 vCPUs (AMD EPYC 9755).", "relaxations with a learned potential, and not DFT (36 atoms): 12 s on one shared H100.", "r²SCAN+rVV10 single point in our DFT code, 7 runs (108 atoms): 35 to 191 s each on 16 vCPUs (AMD EPYC, AMD EPYC 9755).", "r²SCAN+rVV10 relaxation in our DFT code, 9 runs (108 atoms): 191 to 470 s each on 16 vCPUs (AMD EPYC 9755, Intel Xeon 6975P-C).", "HSE06 single point in our DFT code (108 atoms): 15 s on one H200.", "HSE06 relaxation in our DFT code, 15 runs (108 atoms): 15 to 77 s each on one H100.", "r²SCAN+rVV10 search for a lower electronic state in our DFT code, 6 runs (108 atoms): 305 to 481 s each on 16 vCPUs (AMD EPYC 9755).", "HSE06 search for a lower electronic state in our DFT code, 6 runs (108 atoms): 39 to 49 s each on one H100.", "screened hybrid single point in our DFT code (108 atoms): 28 s on one H200.", "screened hybrid single point with a search for a lower electronic state in our DFT code, 5 runs (108 atoms): 44 to 131 s each on one H100.", "rev-vdW-DF2 single point in our DFT code (108 atoms): 37 s on 16 vCPUs (AMD EPYC).", "rev-vdW-DF2 relaxation with a search for a lower electronic state in our DFT code, 5 runs (108 atoms): 142 to 1,085 s each on 16 vCPUs (AMD EPYC 9755).", "r²SCAN+rVV10 spin–orbit single point in our DFT code (108 atoms): 14 s on one H200.", "r²SCAN+rVV10 spin–orbit single point with a search for a lower electronic state in our DFT code, 5 runs (108 atoms): 12 to 33 s each on one H100.", "r²SCAN+rVV10 single point in our DFT code (192 atoms): 12 s on one H100.", "r²SCAN+rVV10 relaxation in our DFT code, 5 runs (192 atoms): 17 to 39 s each on one H100."]}